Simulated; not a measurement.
{"step": "Si–O + H₂O → Si–OH + H–O", "site": "one of the stack's own Si–O bonds", "place": "0.4 Å into the amorphous Al₂O₃ from interface 1, amorphous Al₂O₃ under amorphous SiO₂", "stack": "amorphous Al₂O₃ on amorphous SiO₂", "series": ["the reactions of one bond (at Si149–O64, one of the stack's own Si–O bonds) in a stack of amorphous Al₂O₃ on amorphous SiO₂, by the reagent", "the step X–Y + H₂O → X–OH + H–Y (X and Y are the bond's own atoms), at the bonds of one interface in a stack of amorphous Al₂O₃ on amorphous SiO₂, at interface 1, amorphous Al₂O₃ under amorphous SiO₂"], "model": "The clean cell has 235 atoms and is 11.0 × 11.0 Å in the plane. It repeats 11 Å of amorphous Al₂O₃ and 13 Å of amorphous SiO₂, with no vacuum. The periodic stack has 11 Å of amorphous Al₂O₃ and 13 Å of amorphous SiO₂, with two abrupt interfaces and no hydrogen. Both glasses were melted and quenched together, with walls to keep their cations from mixing, on the learned potential NEP89, and then annealed on the learned potential PET-MAD, while a restraint kept the layers from polarising along the normal. This one was chosen from 8 that r²SCAN relaxed, by their energies, gaps, built-in fields and odd coordinations. r²SCAN aged it by keeping whichever of 140 local disturbances lowered it, and relaxed its atoms and its period at a fixed area. It is one model of many possible local structures.", "method": "Plane-wave PAW DFT in our DFT code, with waves that fade out about a cutoff of 510 eV and end at 561, the one k-point (¼, ¼, ¼) and 0.01 eV of Gaussian smearing. A model of springs sketched routes for this step, with its possible partners and the sides from which they meet. A learned potential followed those, and proposed 2 routes. The meta-GGA r²SCAN took a single point at each one's top, and relaxed the ends of each, with all atoms free in a fixed lattice. It ran a climbing-image nudged elastic band of five inner images on 2 of them, and the one with about the lowest top is given, with a preference for the named bonds and for low ends. The screened hybrid HSE06 then relaxed that route's ends and band again. The values in the double range-separated hybrid HISS are single points on HSE06's structures. The values in r²SCAN+rVV10 and the GGA RPBE are single points on r²SCAN's structures. The periodic images of each stage's fitted dipole are removed by this study's own model of layered dielectrics. Every functional's start, top and end were solved with a search for lower electronic states. This is one step at one site of one model, and another mechanism can be lower. The energies have no vibrations, tunnelling or temperature.", "known_errors": "Against 10 measured activation energies of H₂'s reaction with dangling bonds and of the H's loss, with zero-point terms, HSE06 was 0.35 eV off on average (16% of their size). That missed our marks, but beat predicting no change between like cases. The others' mean misses were: HISS 0.36 eV (17%), r²SCAN 0.39 eV (18%). At the Si and Ge of a channel, its barriers counted from H₂ in the gas were on average 0.33 eV too low (21%), and its energies to free an H atom 0.48 eV too high (18%). Some of the measured barriers count from H₂ dissolved in the oxide, which could move that first error by 0.1 eV (6%) either way. Those are all in Si, SiGe, SiC or SiO₂, and no other material's, passivant's or step's energy was checked. In 162 cases drawn at random, a wider search from another seed found a top over 0.1 eV lower in r²SCAN for 11, by up to 1.05 eV (65% of its barrier). In 124 cases, VASP's r²SCAN barrier on the same structures differed by 0.01 eV on average (0.9%).", "notes": ["In HSE06 the molecule starts bonded to Al50, 0.56 eV under the separated parts, so the barrier from the start includes freeing it from there."], "conventions": "The reaction energy is the end's less the start's. Each is this route's own local minimum, with the reactants or the products side by side, and their lowest form can lie well under it. Atoms keep their numbers in the clean stack, but for added ones and the site's own H, which follow those, and z runs across the layers. Each near atom is given in one periodic image, so a bond may cross the cell's edge. An IAO charge is an atom's charge in our DFT code's intrinsic atomic orbitals.", "bonds_in_HSE06": {"broken": ["Al8–O116", "Al50–O236", "O64–Si149", "O236–H238"], "formed": ["O64–H238", "Si149–O236"]}, "barrier_eV": {"HSE06": 2.59, "HISS": 2.69, "r²SCAN": 2.64, "r²SCAN+rVV10": 2.63, "RPBE": 2.55}, "reverse_barrier_eV": {"HSE06": 1.91, "HISS": 1.94, "r²SCAN": 1.9, "r²SCAN+rVV10": 1.84, "RPBE": 2.1}, "reaction_energy_eV": {"HSE06": 0.69, "HISS": 0.74, "r²SCAN": 0.74, "r²SCAN+rVV10": 0.79, "RPBE": 0.45}, "eV over the neutral site alone and H₂O in the gas": {"start": {"HSE06": -0.56, "HISS": -0.66, "r²SCAN": -0.82, "r²SCAN+rVV10": -1.05, "RPBE": -0.04}, "top": {"HSE06": 2.03, "HISS": 2.03, "r²SCAN": 1.82, "r²SCAN+rVV10": 1.58, "RPBE": 2.51}, "end": {"HSE06": 0.13, "HISS": 0.09, "r²SCAN": -0.08, "r²SCAN+rVV10": -0.26, "RPBE": 0.41}}, "agreement_of_the_functionals": {"spread_of_the_barrier": "0.14 eV, or 5% of HSE06's barrier", "all_give_the_reaction_energy_one_sign": true}, "paths": {"HSE06": {"distance_along_it_angstrom": [0.0, 1.65, 3.26, 5.15, 6.94, 8.51, 10.19], "uncorrected_energy_eV": [0.0, 0.6, 2.59, 1.98, 1.05, 0.89, 0.69], "lengths_angstrom": {"Al8–O116": [2.09, 2.1, 2.24, 2.21, 2.34, 2.53, 2.54], "Al50–O236": [2.05, 2.75, 3.18, 4.14, 5.24, 5.77, 5.88], "O64–Si149": [1.68, 1.7, 1.94, 2.06, 3.07, 3.21, 3.09], "O64–H238": [2.85, 2.19, 0.99, 0.98, 0.98, 0.96, 0.98], "Si149–O236": [3.14, 2.5, 1.71, 1.63, 1.62, 1.62, 1.61], "O236–H238": [0.98, 0.96, 1.93, 3.2, 4.59, 4.34, 3.8]}}, "r²SCAN": {"distance_along_it_angstrom": [0.0, 1.75, 3.21, 5.03, 6.93, 8.52, 10.11], "uncorrected_energy_eV": [0.0, 0.75, 2.63, 2.07, 1.07, 0.91, 0.74], "lengths_angstrom": {"Al8–O116": [2.1, 2.12, 2.26, 2.23, 2.36, 2.54, 2.55], "Al50–O236": [2.06, 2.76, 3.18, 4.13, 5.31, 5.8, 5.87], "O64–Si149": [1.69, 1.71, 1.95, 2.11, 3.11, 3.2, 3.1], "O64–H238": [2.83, 2.06, 0.99, 0.98, 0.98, 0.96, 0.98], "Si149–O236": [3.11, 2.41, 1.72, 1.63, 1.63, 1.63, 1.61], "O236–H238": [0.98, 0.97, 1.99, 3.2, 4.66, 4.21, 3.81]}}}, "hydrogen's_vibrations_in_r²SCAN": {"moving_atoms_with_all_others_held": ["H238"], "harmonic_modes_per_cm": {"start": [777, 1211, 3357], "top": [805, 1074, 3275], "end": [620, 1193, 3332]}, "note": "The top's unstable mode needs atoms that are held here, so it isn't among these, and the top's zero-point term keeps a mode too many.", "zero_point_energy_to_add_eV": {"barrier": {"H": -0.012, "D": -0.008}, "reverse_barrier": {"H": 0.001, "D": 0.0}, "reaction_energy": {"H": -0.012, "D": -0.009}}}, "rates": {"about": "Estimates as (kT/h) exp(−barrier/kT), with any zero-point term above, and with no entropy or tunnelling. They are for atoms that already lie as at that end, so the supply of a reactant isn't in them. A barrier under 0.15 eV has none, nor has a path with no top between its ends, or an end that is held or that lies over a dip. The isotope ratio is from the harmonic partition functions of the modes above. An error of 0.1 eV is a factor of 18 at 125 °C, and of 6 at 400 °C.", "forward at 125 °C": {"log10_per_second": {"HSE06": -19.7, "HISS": -21.0, "r²SCAN": -20.3, "r²SCAN+rVV10": -20.2, "RPBE": -19.2}, "spread_in_decades": 1.8, "rate_over_that_with_D_for_every_moving_H": 1.1}, "forward at 400 °C": {"log10_per_second": {"HSE06": -6.2, "HISS": -6.9, "r²SCAN": -6.5, "r²SCAN+rVV10": -6.5, "RPBE": -5.9}, "spread_in_decades": 1.0, "rate_over_that_with_D_for_every_moving_H": 1.0}, "reverse at 125 °C": {"log10_per_second": {"HSE06": -11.3, "HISS": -11.7, "r²SCAN": -11.1, "r²SCAN+rVV10": -10.4, "RPBE": -13.7}, "spread_in_decades": 3.3, "rate_over_that_with_D_for_every_moving_H": 1.0}, "reverse at 400 °C": {"log10_per_second": {"HSE06": -1.2, "HISS": -1.4, "r²SCAN": -1.1, "r²SCAN+rVV10": -0.6, "RPBE": -2.6}, "spread_in_decades": 2.0, "rate_over_that_with_D_for_every_moving_H": 1.0}}, "electrons_in_HSE06": {"gap of amorphous Al₂O₃, eV": 5.44, "start": {"iao_charges": {"O236": -0.67, "H237": 0.41, "H238": 0.41, "O64": -0.89, "Si149": 1.81}}, "top": {"iao_charges": {"O236": -0.84, "H237": 0.41, "H238": 0.43, "O64": -0.73, "Si149": 1.76}}, "end": {"iao_charges": {"O236": -0.83, "H237": 0.42, "H238": 0.4, "O64": -0.79, "Si149": 1.8}}}, "ends_in_HSE06": {"start": [{"atom": "O236", "bonds_angstrom": {"H237": 0.967, "H238": 0.977, "Al50": 2.046}, "bond_angles_degrees": [109.9, 119.3, 121.4]}, {"atom": "H237", "bonds_angstrom": {"O236": 0.967}}, {"atom": "H238", "bonds_angstrom": {"O236": 0.977}}, {"atom": "O64", "bonds_angstrom": {"Si149": 1.684, "Al11": 1.812, "Al31": 1.829}, "bond_angles_degrees": [109.8, 115.8, 132.2]}, {"atom": "Si149", "bonds_angstrom": {"O196": 1.561, "O85": 1.607, "O207": 1.62, "O64": 1.684}, "bond_angles_degrees": [104.6, 105.2, 107.9, 108.2, 109.5, 120.4]}], "end": [{"atom": "O236", "bonds_angstrom": {"H237": 0.958, "Si149": 1.612}, "bond_angles_degrees": [119.4]}, {"atom": "H237", "bonds_angstrom": {"O236": 0.958}}, {"atom": "H238", "bonds_angstrom": {"O64": 0.979}}, {"atom": "O64", "bonds_angstrom": {"H238": 0.979, "Al11": 1.773, "Al31": 1.781}, "bond_angles_degrees": [101.4, 115.9, 141.4]}, {"atom": "Si149", "bonds_angstrom": {"O196": 1.589, "O236": 1.612, "O85": 1.649, "O207": 1.662}, "bond_angles_degrees": [100.1, 104.4, 106.3, 110.1, 110.5, 124.5]}]}, "near_atoms_in_HSE06_angstrom": {"start": {"H238": [-0.96, 0.96, 0.94], "O64": [0.76, -0.77, -0.54], "O236": [-0.14, 1.46, 1.14], "Si149": [1.81, -0.97, 0.76], "Al11": [-0.45, -2.11, -0.57], "Al31": [1.31, 0.42, -1.82], "H237": [0.03, 1.43, 2.09], "O213": [1.35, 1.93, -0.95], "O57": [-1.8, -1.62, 0.37], "O128": [-2.63, 1.04, 0.09], "O85": [0.87, -1.54, 1.94], "O196": [2.6, 0.36, 0.96], "O60": [-0.68, -2.02, -2.35], "Al50": [0.37, 3.14, 0.09], "O208": [-1.37, 3.15, -0.65], "O207": [2.86, -2.11, 0.3], "Si132": [-2.59, 2.62, 0.35], "Al39": [2.87, 1.9, 0.23], "O56": [0.54, 0.54, -3.47], "O118": [0.62, -3.54, -0.67], "O58": [2.87, -0.22, -2.3], "O122": [1.98, 3.04, 1.24], "O65": [-2.28, 2.91, 1.91], "Si150": [0.51, -2.95, 2.71], "Al8": [2.57, -3.64, -0.7], "O107": [0.96, 2.27, 3.57], "O219": [-0.24, 4.39, 1.43], "Si161": [2.11, 3.17, 2.87], "Al4": [4.71, -1.99, 0.39], "O171": [4.87, -1.2, 1.95], "O103": [1.92, -3.63, 3.22], "Si140": [-0.09, 2.69, 4.76], "Si131": [-5.07, -0.53, 2.96], "O116": [3.08, -5.33, -1.81], "O222": [-5.11, -1.23, 4.42], "O109": [4.27, -1.66, 6.44]}, "top, those over 0.1 Å from the start": {"H238": [0.0, 0.0, 0.0], "O64": [0.55, -0.64, -0.52], "O236": [0.94, 0.54, 1.6], "Si149": [1.81, -0.79, 0.94], "Al11": [-0.53, -2.21, -0.56], "H237": [0.4, 0.31, 2.36], "O57": [-1.83, -1.72, 0.4], "O128": [-2.57, 0.89, 0.02], "O85": [0.91, -1.79, 1.9], "O196": [2.94, 0.22, 0.33], "Al50": [0.46, 3.25, 0.01], "O208": [-1.28, 3.05, -0.63], "O207": [2.75, -2.07, 0.34], "Si132": [-2.48, 2.44, 0.38], "O65": [-2.0, 2.64, 1.9], "Si150": [0.51, -3.08, 2.78], "Al8": [2.51, -3.59, -0.63], "O107": [1.01, 2.26, 3.68], "Al4": [4.59, -1.92, 0.37], "O103": [1.92, -3.74, 3.32]}, "end, those over 0.1 Å from the start": {"H238": [0.84, -0.1, 0.16], "O64": [0.5, -0.5, -0.67], "O236": [2.76, -0.99, 3.31], "Si149": [2.29, -1.12, 1.78], "Al11": [-0.39, -2.02, -0.49], "Al31": [1.32, 0.51, -1.89], "H237": [2.94, -1.78, 3.82], "O57": [-1.8, -1.77, 0.4], "O128": [-2.59, 0.86, 0.01], "O85": [0.77, -1.75, 1.81], "O196": [2.28, 0.31, 1.07], "Al50": [0.45, 3.27, -0.01], "O208": [-1.31, 3.05, -0.64], "O207": [3.0, -2.12, 0.66], "Si132": [-2.48, 2.41, 0.39], "Al39": [2.85, 1.78, 0.34], "O118": [0.67, -3.45, -0.55], "O65": [-1.93, 2.6, 1.9], "Si150": [0.39, -3.06, 2.73], "Al8": [2.56, -3.51, -0.51], "O107": [0.99, 2.21, 3.66], "Al4": [4.81, -2.04, 0.41], "O171": [5.0, -1.08, 1.88], "O103": [1.85, -3.7, 3.24], "O116": [3.17, -5.53, -1.93]}}, "other_routes_in_r²SCAN": ["Its top lies 0.08 eV under the given one's."], "run_times": ["r²SCAN relaxation in our DFT code (235 atoms): 40 s on 16 vCPUs (AMD EPYC).", "r²SCAN single point with a search for lower states in our DFT code, 4 runs (235 to 238 atoms): 67 to 189 s each on 16 vCPUs (AMD EPYC, Intel Xeon, Intel Xeon 6975P-C).", "sketches of the reaction's routes from a model of springs: 4 s on 2 vCPUs (AMD EPYC).", "searches for saddles and their ends with a learned potential, and not DFT (238 atoms): 47 s on one shared H100.", "r²SCAN single point in our DFT code, 2 runs (238 atoms): 46 to 93 s each on 16 vCPUs (Intel Xeon).", "r²SCAN relaxation of a reaction's end in our DFT code, 4 runs (238 atoms): 101 to 279 s each on 16 vCPUs (AMD EPYC 9755, Intel Xeon).", "r²SCAN elastic band in our DFT code, 2 runs (238 atoms): 454 to 487 s each on 16 vCPUs (AMD EPYC).", "HSE06 relaxation in our DFT code (235 atoms): 16 s on one H200.", "HSE06 single point with a search for lower states in our DFT code (235 atoms): 25 s on one H200.", "HSE06 relaxation of a reaction's end in our DFT code, 2 runs (238 atoms): 170 to 279 s each on 16 vCPUs (AMD EPYC, Intel Xeon).", "HSE06 elastic band in our DFT code (238 atoms): 3,581 s on 16 vCPUs (Intel Xeon).", "HSE06 single point with a search for lower states in our DFT code, 3 runs (238 atoms): 1,061 to 1,400 s each on 16 vCPUs (AMD EPYC 9755, Intel Xeon 6975P-C).", "HISS single point with a search for lower states in our DFT code, 3 runs (238 atoms): 1,117 to 1,307 s each on 16 vCPUs (AMD EPYC 9755, Intel Xeon 6975P-C).", "HISS single point with a search for lower states in our DFT code (235 atoms): 36 s on one H200.", "RPBE single point with a search for lower states in our DFT code, 4 runs (235 to 238 atoms): 72 to 169 s each on 16 vCPUs (Intel Xeon, Intel Xeon 6975P-C).", "r²SCAN+rVV10 single point with a search for lower states in our DFT code, 4 runs (235 to 238 atoms): 94 to 163 s each on 16 vCPUs (AMD EPYC, Intel Xeon).", "r²SCAN displacements of hydrogen in our DFT code, 3 runs (238 atoms): 90 to 412 s each on 16 vCPUs (AMD EPYC, Intel Xeon)."]}